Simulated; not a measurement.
{"formula": "YN", "space_group": "P6_3/mmc", "property": "Seebeck coefficient against doping and temperature", "of": {"carriers": "electrons"}, "method": {"name": "Boltzmann equation at a constant relaxation time, on HSE06's bands with spin–orbit coupling, as our own script fitted them to its levels and r²SCAN's", "program": "The DFT code and BoltzTraP2 26.3.1", "known_error": "In our only tests with gaps over 1 eV in r²SCAN, on three oxides and TiCoSb, whose gaps reach 2.2 eV, it fell short of all 14 measured coefficients, typically by a third."}, "notes": ["BoltzTraP2 interpolated the bands from 134 k-points that symmetry leaves distinct, and misses further points near the edges by about 1 meV.", "Each mass is that of one parabolic band with as many electrons and the same conductivity or Seebeck coefficient.", "The values without an axis are for grains of all orientations side by side.", "While one sign of carrier conducts, the coefficient depends on how the relaxation time changes with energy, and not on its length. The second set of values has scattering in proportion to the density of states, which in doped crystals missed measurements by more, nearly always falling short, and sometimes had the wrong sign.", "The highest power factor is sought among the dopings of 10¹⁷ to 10²¹ per cm³ that give the coefficient the carriers' own sign, and leave the Fermi level within 0.5 eV of the gap.", "Doping only moves the Fermi level in the static crystal's bands, which is crude at 10²¹ per cm³. Phonon drag and polarons are left out, and whether the crystal can be so doped or so heated isn't calculated.", "The remaining notes are on the crystal's structure and ground state.", "The gap in r²SCAN is typically 20 to 30% too narrow, by our tests."], "caution": "Some of these results are doubtful; see the notes after them.", "values": {"net_doping_per_cm3": [1e+18, 1e+19, 1e+20, 1e+21], "seebeck_coefficient_microvolt_per_K": {"300 K": [-439, -246, -88, -21], "600 K": [-530, -333, -152, -42], "900 K": [-584, -386, -198, -63]}, "seebeck_coefficient_with_scattering_by_density_of_states_microvolt_per_K": {"300 K": [-388, -200, -59, -10], "600 K": [-480, -285, -112, -21], "900 K": [-533, -336, -153, -32]}, "seebeck_coefficient_by_axis_microvolt_per_K": {"a": {"300 K": [-440, -247, -89, -21], "600 K": [-532, -336, -154, -43], "900 K": [-586, -389, -200, -65]}, "c": {"300 K": [-438, -245, -87, -21], "600 K": [-528, -332, -150, -42], "900 K": [-582, -384, -196, -61]}}, "conductivity_over_relaxation_time_1e18_per_ohm_m_s": {"300 K": [0.073, 0.73, 7.0, 60], "600 K": [0.071, 0.71, 6.9, 60], "900 K": [0.069, 0.69, 6.7, 59]}, "conductivity_over_relaxation_time_by_axis_1e18_per_ohm_m_s": {"a": {"300 K": [0.05, 0.49, 4.8, 43], "600 K": [0.048, 0.48, 4.8, 42], "900 K": [0.048, 0.47, 4.7, 42]}, "c": {"300 K": [0.12, 1.2, 11, 94], "600 K": [0.12, 1.2, 11, 94], "900 K": [0.11, 1.1, 11, 93]}}, "undoped_seebeck_coefficient_microvolt_per_K": {"900 K": -48}, "undoped_seebeck_coefficient_with_scattering_by_density_of_states_microvolt_per_K": {"900 K": 26}, "undoped_seebeck_coefficient_by_axis_microvolt_per_K": {"a": {"900 K": -371}, "c": {"900 K": 136}}, "undoped_conductivity_over_relaxation_time_1e18_per_ohm_m_s": {"900 K": 0.00016}, "undoped_conductivity_over_relaxation_time_by_axis_1e18_per_ohm_m_s": {"a": {"900 K": 8.9e-05}, "c": {"900 K": 0.00031}}, "undoped_carriers_of_each_sign_per_cm3": {"900 K": 1300000000000000.0}, "fermi_level_above_the_conduction_band_bottom_eV": {"300 K": [-0.07, 0.0, 0.11, 0.5], "600 K": [-0.19, -0.07, 0.09, 0.49], "900 K": [-0.33, -0.15, 0.06, 0.48]}, "conductivity_mass_in_electron_masses": {"300 K": [0.38, 0.39, 0.4, 0.47], "600 K": [0.4, 0.4, 0.41, 0.47], "900 K": [0.41, 0.41, 0.42, 0.48]}, "seebeck_mass_in_electron_masses": {"300 K": [0.65, 0.66, 0.67, 0.7], "600 K": [0.66, 0.66, 0.67, 0.71], "900 K": [0.67, 0.67, 0.68, 0.72]}, "highest_power_factor_over_relaxation_time_1e10_W_per_m_K2_s": {"300 K": 5.8, "600 K": 16, "900 K": 29}, "doping_at_that_power_factor_per_cm3": {"300 K": 5e+19, "600 K": 1e+20, "900 K": 2e+20}, "seebeck_coefficient_at_that_power_factor_microvolt_per_K": {"300 K": -130, "600 K": -134, "900 K": -135}, "gap_of_these_bands_eV": 1.69}, "structure": {"cell": {"a": 4.019, "c": 4.904}, "sites": [["Y", "2c", "1/3", "2/3", 0.25], ["N", "2d", "1/3", "2/3", 0.75]], "relaxed_in": "r²SCAN", "starting_structure": "a calculated one from the Materials Project"}, "ground_state": {"method": "r²SCAN", "program": "dft", "energy_above_hull_meV_per_atom": 105, "magnetic_order": "none"}, "notes_on_the_results": {"notes": ["The bands are r²SCAN's, corrected by a fit to HSE06's own levels at 63 k-points. Near the edges the fit misses a point that is left out of it by about 1 meV, on average.", "The bands have a gap of 1.69 eV, against a gap of 1.11 eV in r²SCAN with spin–orbit coupling.", "Within 0.3 eV of their bottom, the conduction bands have minima at K (2 valleys). Valleys with a barrier of under 15 meV between them count as one.", "The undoped values hang on the gap, and the coefficient above all on the assumption that electrons and holes have the same relaxation time. At 900 K the two sets disagree even in its sign, so the bands alone don't settle it. At 900 K they hold only for a perfect crystal, since a real one's defects can outnumber so few carriers. At 900 K the coefficient can be tens of μV/K off, since the sums count no state over 18 kT from the Fermi level. At 300 and 600 K the gap is too wide for the sums to give them.", "The remaining notes are on the crystal's structure and ground state.", "The crystal lies 105 meV per atom above another structure of this formula, a measured one (COD 1538753) in space group Fm-3m."]}, "run_times": {"this_property": ["r²SCAN+SOC single point with band energies, 4 runs (4 atoms, 180 k-points): from 7 s (bands at 15 k-points) to 10 s (bands at 60 k-points) on 4 vCPUs (Intel Xeon), summing to 34 s.", "Gaussian-process model of a hybrid's correction to the bands, 3 runs: 1 s each on 4 vCPUs (AMD EPYC), summing to 3 s.", "HSE06+SOC single point with band energies, 2 runs (4 atoms, 5×5×5 k-mesh, light settings): 22 s (bands at 20 k-points) and 24 s (bands at 28 k-points) on 16 vCPUs (AMD EPYC).", "BoltzTraP2, band interpolation and Boltzmann transport (4 atoms, 4 bands, 134 irreducible k-points): 5 s on 4 vCPUs (AMD EPYC).", "BoltzTraP2, band interpolation and search for valleys (4 atoms, 4 bands, 134 irreducible k-points): 3 s on 4 vCPUs (AMD EPYC).", "Together these used 15 vCPU-minutes."]}}